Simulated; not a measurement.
{"formula": "SrNiC", "space_group": "P4/nmm", "property": "optical response and colour of a metal", "method": {"name": "r²SCAN+rVV10", "program": "dft", "known_error": "In our tests on 21 metals, its reflectance near 633 nm missed the measured one by 4 percentage points in the median, but by 19 to 28 in copper, TiN and AuAl₂, and in an earlier test by 38 in VN."}, "notes": ["The spectrum is that of independent particles, without local fields or spin–orbit coupling. The free electrons' damping isn't calculated, but taken as 0.1 eV. The transitions between bands are smeared by 0.1 eV, and their lifetimes, which would smooth peaks and dips, are left out.", "A reflectance is a flat surface's at normal incidence, and the colour is that of its mirror reflection in daylight. They and ε are means over polarisations. The film is free-standing and has that mean ε, and the sunlight is AM1.5G. The sphere is far smaller than the wavelength, and a value for a range is a mean over photon energy.", "Local fields would change ε most for light polarised perpendicular to its layers.", "The lowest plasmon is taken as the first energy at which ε₁ rises through zero with an ε₂ under 2, or under 5 if that zero is sharp. The strongest peak of energy loss can lie far higher. Over 8 eV ε₁ often grazes zero, so the plasmon can be many eV wide, and another zero could have counted. Its energy hasn't been tested against measurement."], "values": {"unscreened_plasma_energy_of_free_electrons_eV": 3.73, "least_unscreened_plasma_energy_over_polarisations_eV": 1.35, "polarisation_of_plasmon_and_onset": "across c", "lowest_plasmon_eV": 8.18, "interband_onset_eV": null, "reflectance_percent": {"450 nm": 38, "550 nm": 43, "633 nm": 60, "650 nm": 61}, "permittivity_at_633_nm": {"ε1": -6.4, "ε2": 8.0}, "interband_ε2": {"0.5 eV": 25, "0.75 eV": 22, "1 eV": 23, "1.25 eV": 25, "1.5 eV": 20, "2 eV": 7.2, "3 eV": 5.7, "5 eV": 3.1}, "plasmonic_quality_−ε1/ε2_at_633_nm": 0.8, "colour_CIELAB": {"L*": 74, "a*": 8, "b*": 10, "C*": 13}, "sunlight_absorbed_by_an_opaque_piece_percent": 45, "daylight_through_a_10_nm_film_percent": 50, "width_of_hyperbolic_range_eV": 0.0, "absorption_of_a_small_sphere_in_water_um2_per_um3": {"400 to 700 nm": 34, "700 to 1350 nm": 6.9}, "mean_interband_ε2_from_800_to_2500_nm": 23}, "structure": {"origin_choice": 2, "cell": {"a": 3.472, "c": 8.769}, "sites": [["Sr", "2c", 0.25, 0.25, 0.287], ["Ni", "2a", 0.75, 0.25, 0], ["C", "2c", 0.25, 0.25, 0.8905]], "relaxed_in": "r²SCAN+rVV10", "starting_structure": "a guess, made by putting other elements into a known structure and scaling its cell"}, "ground_state": {"method": "r²SCAN+rVV10", "program": "dft", "energy_above_hull_meV_per_atom": 248, "magnetic_order": "none"}, "notes_on_the_results": {"notes": ["The free electrons' plasma energy is 3.73 eV (4.5 across c and 1.4 along c). The plasmon is given for light polarised across c, where the crystal conducts best. That polarisation's ε₁ first rises through zero at 3.90 eV, but with an ε₂ of 5.1 that is too damped to count as a plasmon. The lowest zero that is sharp, or has little loss, is the plasmon at 8.18 eV.", "Up to 8 eV, the mean ε₂ of the transitions between bands has a local peak of 5.0 at 5.9 eV. For light polarised across c, the ε₂ of the transitions between bands is already over 1 at 0.3 eV, the lowest energy that is looked at, so no onset is given. A clear window, in which it stays under 1 just above the plasmon, is looked for only where the plasmon lies under 5 eV.", "At 633 nm, by axis, ε is −7.7 + 7.8i across c and −3.7 + 8.3i along c. Depending on the polarisation, it reflects 65% across c and 51% along c, a contrast of 14 points.", "Between 0.5 and 5 eV, a small sphere of it in water absorbs with its most prominent peak at 4.43 eV, where its cross-section for each volume is 69 μm² per μm³ and ε is −1.4 + 3.8i for the polarisation that absorbs most. The sphere's plasmon needs ε₁ near −3.5 and a small ε₂.", "From 0.3 eV, the lowest energy that is looked at, to 1.36 eV, ε₁ is negative for one polarisation and positive for another, and that is the widest of several such stretches. But to count as hyperbolic it has to be larger in size than ε₂ in both, and no such range is 0.05 eV wide. Within that stretch it comes nearest at 0.56 eV, where ε is −42 + 38i across c and 19 + 23i along c."]}, "run_times": {"this_property": ["r²SCAN+rVV10 single point with independent-particle optics (6 atoms, 588 k-points, 147-point k-mesh for the optics, 86 bands, k·p interpolation between the k-points): 38 s on 4 vCPUs (AMD EPYC)."]}}